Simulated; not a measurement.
{"formula": "La2Pt4CuSb3", "space_group": "P-4m2", "property": "optical response and colour of a metal", "method": {"name": "r²SCAN", "program": "dft", "known_error": "In our tests on 21 metals, its reflectance near 633 nm missed the measured one by 4 percentage points in the median, but by 19 to 28 in copper, TiN and AuAl₂, and in an earlier test by 38 in VN."}, "notes": ["The spectrum is that of independent particles, without local fields or spin–orbit coupling. The free electrons' damping isn't calculated, but taken as 0.1 eV. The transitions between bands are smeared by 0.1 eV, and their lifetimes, which would smooth peaks and dips, are left out.", "A reflectance is a flat surface's at normal incidence, and the colour is that of its mirror reflection in daylight. They and ε are means over polarisations. The film is free-standing and has that mean ε, and the sunlight is AM1.5G. The sphere is far smaller than the wavelength, and a value for a range is a mean over photon energy.", "r²SCAN misplaces the f levels of La, so the transitions from or to them are unreliable.", "The lowest plasmon is taken as the first energy at which ε₁ rises through zero with an ε₂ under 2, or under 5 if that zero is sharp. The strongest peak of energy loss can lie far higher. Over 8 eV ε₁ often grazes zero, so the plasmon can be many eV wide, and another zero could have counted. Its energy hasn't been tested against measurement."], "structure": {"cell": {"a": 4.586, "c": 10.332}, "sites": [["La", "2g", 0, 0.5, 0.2491], ["Pt", "1a", 0, 0, 0], ["Pt", "1b", 0.5, 0.5, 0], ["Pt", "2g", 0, 0.5, 0.6169], ["Cu", "1c", 0.5, 0.5, 0.5], ["Sb", "1d", 0, 0, 0.5], ["Sb", "2g", 0, 0.5, 0.8671]], "relaxed_in": "r²SCAN", "starting_structure": "a calculated one from the Alexandria database"}, "values": {"unscreened_plasma_energy_of_free_electrons_eV": 3.52, "least_unscreened_plasma_energy_over_polarisations_eV": 2.21, "polarisation_of_plasmon_and_onset": "across c", "lowest_plasmon_eV": 13.16, "interband_onset_eV": null, "reflectance_percent": {"450 nm": 44, "550 nm": 46, "633 nm": 47, "650 nm": 47}, "permittivity_at_633_nm": {"ε1": 4.0, "ε2": 16}, "interband_ε2": {"0.5 eV": 55, "0.75 eV": 36, "1 eV": 22, "1.25 eV": 19, "1.5 eV": 16, "2 eV": 16, "3 eV": 11, "5 eV": 7.9}, "colour_CIELAB": {"L*": 74, "a*": 0, "b*": 2, "C*": 2}, "sunlight_absorbed_by_an_opaque_piece_percent": 49, "daylight_through_a_10_nm_film_percent": 29, "width_of_hyperbolic_range_eV": 0.0, "absorption_of_a_small_sphere_in_water_um2_per_um3": {"400 to 700 nm": 16, "700 to 1350 nm": 7.2}, "mean_interband_ε2_from_800_to_2500_nm": 28}, "ground_state": {"method": "r²SCAN", "program": "dft", "energy_above_hull_meV_per_atom": 21, "magnetic_order": "none"}, "notes_on_the_results": {"notes": ["The free electrons' plasma energy is 3.52 eV (4.0 across c and 2.2 along c). The plasmon is given for light polarised across c, where the crystal conducts best. That polarisation's ε₁ first rises through zero at 1.15 eV, but with an ε₂ of 17 that is too damped to count as a plasmon. The lowest zero that is sharp, or has little loss, is the plasmon at 13.16 eV.", "For light polarised across c, the ε₂ of the transitions between bands is already over 1 at 0.3 eV, the lowest energy that is looked at, so no onset is given. A clear window, in which it stays under 1 just above the plasmon, is looked for only where the plasmon lies under 5 eV.", "The absorption of a small sphere of it in water has no strong, clear peak between 0.5 and 5 eV, but rises to 57 μm² per μm³ by 5 eV. The sphere's plasmon needs ε₁ near −3.5 and a small ε₂.", "From 1.16 eV to 1.92 eV, ε₁ is negative for one polarisation and positive for another, and that is the widest of several such stretches. But to count as hyperbolic it has to be larger in size than ε₂ in both, and no such range is 0.05 eV wide. Within that stretch it comes nearest at 1.48 eV, where ε is 4.3 + 14i across c and −3.6 + 21i along c."]}, "run_times": {"this_property": ["r²SCAN single point with independent-particle optics (10 atoms, 294 k-points, 147-point k-mesh for the optics, 187 bands, k·p interpolation between the k-points): 2.1 min on 4 vCPUs (AMD EPYC)."]}}